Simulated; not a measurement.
{"formula": "HfO2", "space_group": "Pca2_1", "property": "point defect", "of": {"defect": "interstitial Fe"}, "method": {"name": "r²SCAN supercell at one k-point, searched from several starting structures in PBEsol, relaxed in VASP, given its energies by single points in our DFT code, corrected for its size, and set against HSE06's band edges, with VASP's changes of energy in a larger supercell of 192 atoms", "program": "VASP 6.6.1 for the supercells' structures, with our DFT code for their energies, our DFT code for the band edges and the permittivity, and pydefect 0.10.1 for the correction", "known_error": "Twenty-nine levels of Ti to Cu, nearly all in tetrahedral semiconductors, were 0.2 eV from measured ones on average, but both in gaps of over 3.5 eV were 0.8 too high; formation energies were 0.5 eV off for Schottky and Frenkel pairs, nearly all in halides, and a like calculation of neutral oxygen vacancies was 0.8 eV off; those tests had no larger supercell. All those tests but the oxygen vacancies' had VASP's energies for the supercells, and not our DFT code's. The cells weren't relaxed again in our DFT code, which would usually change the energies only slightly. A capture's relaxation and emission peak are more sensitive to that."}, "notes": ["The remaining notes are on the crystal's structure and ground state.", "The gap in r²SCAN is typically 20 to 30% too narrow, by our tests."], "caution": "Some of these results are doubtful; see the notes after them.", "values": {"host_band_gap_eV": 6.08, "stable_charges": [4, 3, 2, 1, 0, -1, -2], "further_charges_may_be_stable": true, "transition_levels": [{"charges": "+4/+3", "above_valence_band_eV": 1.05, "below_conduction_band_eV": 5.03}, {"charges": "+3/+2", "above_valence_band_eV": 2.12, "below_conduction_band_eV": 3.96}, {"charges": "+2/+1", "above_valence_band_eV": 2.96, "below_conduction_band_eV": 3.12}, {"charges": "+1/0", "above_valence_band_eV": 4.26, "below_conduction_band_eV": 1.82}, {"charges": "0/-1", "above_valence_band_eV": 4.44, "below_conduction_band_eV": 1.65}, {"charges": "-1/-2", "above_valence_band_eV": 5.33, "below_conduction_band_eV": 0.75}], "formation_energy_with_fermi_level_at_valence_band_top_eV": {"+4": -5.42, "+3": -4.37, "+2": -2.24, "+1": 0.72, "0": 4.98, "-1": 9.42, "-2": 14.76}, "formation_energy_with_fermi_level_in_mid_gap_eV": 3.76, "growth_for_these_energies": {"favours_the_defect": "most", "chemical_potentials_from_elements_at_0_K_eV": {"Fe": 0.0}, "in_equilibrium_with": ["elemental Fe"]}, "unpaired_electrons": {"+4": 2, "+3": 1, "+2": 0, "+1": 3, "0": null, "-1": 1, "-2": 0}, "capture_of_a_carrier": {"charge_before": 3, "captures": "electron", "zero_phonon_line_eV": 3.96, "relaxation_energy_eV": null, "mean_phonon_energy_meV": null, "huang_rhys_factor": null, "classical_barrier_to_nonradiative_capture_eV": null, "emission_peak_if_radiative_eV": null, "emission_width_at_300_K_eV": null}}, "structure": {"cell": {"a": 5.247, "b": 5.031, "c": 5.06}, "sites": [["Hf", "4a", 0.0325, 0.233, 0], ["O", "4a", 0.133, 0.43, 0.3602], ["O", "4a", 0.2321, 0.9611, 0.7499]], "relaxed_in": "r²SCAN", "starting_structure": "a calculated one from the Materials Project"}, "ground_state": {"method": "r²SCAN", "program": "our DFT code", "energy_above_hull_meV_per_atom": 20, "magnetic_order": "none"}, "notes_on_the_results": {"notes": ["Charges from +4 to −2 were calculated, in a supercell of 96 atoms whose images lie 10.5 Å apart. There, at one mean-value k-point, away from Γ, VASP relaxed about 49 defect structures with PBEsol, and then, with r²SCAN, the best at each charge that the defect held. A relaxation stops, often at its first step in the second functional, once it is predicted to gain under 4 meV more in the first or 8 meV in the second, and that gain is counted. One that runs out of steps may have up to 50 meV left. The size correction (after Kumagai and Oba) uses a static permittivity of 19 to 24 by axis.", "Aligned by the mean electrostatic potential, HSE06's valence-band top lies 0.71 eV below r²SCAN's, and its conduction-band bottom 0.47 eV above r²SCAN's, whose gap is 4.90 eV with the supercell's settings. These values leave out spin–orbit coupling, which narrows the ground state's gap by 0.05 eV. Unless it is said below, a deep level stays put while those edges move, so its depth changes by that edge's shift.", "The formation energies and levels are from single points in our DFT code with r²SCAN, at the same k-point, on the structures that VASP relaxed: the perfect cell's and the defect's at charges of +4, +3, +2, +1, 0, −1 and −2. The elements' energies are our DFT code's too, as the chemical potentials are. The structures, the spins, the orbitals that decide which states count, the changes in the larger supercell and the relaxation that follows a capture are VASP's. So are r²SCAN's own gap and band edges above, and the energy by which the perfect crystal traps a carrier, which therefore compares only roughly with the energies here.", "With r²SCAN, VASP also relaxed the states that are stable or nearly so in a larger supercell, of 192 atoms whose images lie 14.3 Å apart, and corrected them likewise. That changed their energies by +0.51 eV at +4, +0.29 eV at +3, +0.18 eV at +2, −0.01 eV at +1, −0.01 eV at 0, −0.02 eV at −1 and −0.03 eV at −2. The results include those changes, while the structures, the relaxation that follows a capture and any other state's energy are the first cell's. Counting from the valence-band top, the first cell alone gave (+4/+3) at 1.27 eV; (+3/+2) at 2.23 eV; (+2/+1) at 3.15 eV; (+1/0) at 4.27 eV; (0/−1) at 4.45 eV; (−1/−2) at 5.34 eV. A still larger cell might move (+4/+3), (+3/+2), (+2/+1) and the formation energy by up to as much again, either way.", "At a charge of +2, it has 6 O at 1.91 to 2.02 Å. At a charge of +1, with three unpaired electrons and 85% of the atoms' spin on one Fe, it has 5 O at 1.91 to 2.18 Å. At a charge of +3, with one unpaired electron and 87% of the atoms' spin on one Fe, it has 6 O at 1.85 to 1.98 Å, and one O atom has moved 0.7 Å towards it. At a charge of +4, with two unpaired electrons and 86% of the atoms' spin on one Fe, it has 6 O at 1.82 to 1.96 Å, and one O atom has moved 0.8 Å towards it. At a charge of 0, with two unpaired electrons and 78% of the atoms' spin on one Fe, it has 5 O at 1.89 to 2.15 Å.", "At a charge of +3 the defect can capture an electron from the conduction-band bottom, which frees 3.96 eV. The energy that the atoms then give to phonons is too sensitive to the small forces that were left on the initial structure, so it isn't given, and nor is what follows from it. Any error in HSE06's gap passes into these energies. Transitions within Fe's own d or f shells weren't calculated. The electron is taken from its band's edge, though by this method it first traps itself in this crystal, by 0.36 eV, which would lower the zero-phonon line by as much.", "Where Fe has a partly filled d or f shell, its levels are less sure, since r²SCAN misplaces such a shell. The spin isn't settled, since in the first supercell, with no unpaired electrons the charge of 0 lies only about 0.01 eV higher than with two.", "With the Fermi level less than 1.46 eV above the valence-band top its energy is below zero, so it would form until it had pushed the Fermi level back.", "The charge 0 is stable by only 0.09 eV, which is within this method's error, so it may not be stable at all. Its structure at a charge of −1 and −2 isn't described here, and may differ by bonds that are broken or made. No charge more positive than +4 was calculated, though it may reach one, so a level may be missing, and the formation energy too high. Only its likeliest places were calculated, so a lower one may have been missed. Only the nearest neighbours are listed, so longer bonds may be left out. HSE06 often makes so wide a gap too narrow, by a few tenths of an eV or, in the widest, by over 2 eV, so levels may lie further from one edge or both than is given, and one just inside the true gap may be missed. The edges' error also passes into the formation energies of charged states, and of those with a shallow or localised carrier.", "The highest spin of this Fe was run too, and in r²SCAN it lies higher than the state that is given, by 0.49 eV at +4, 0.42 eV at +3 and 0.32 eV at +2, in the first supercell. Another functional may put it lower.", "The remaining notes are on the crystal's structure and ground state.", "The crystal lies 20 meV per atom above another structure of this formula, a measured one (COD 1528988) in space group P2_1/c."]}, "run_times": {"this_property": ["Our DFT code, r²SCAN single point, 9 runs: from 13 s (12 atoms, 96 k-points) to 2.7 min (97 atoms, 1 k-point, spin-polarised, charged cell) on 4 vCPUs, summing to 15 min.", "Our DFT code, HSE06 single point with band energies (12 atoms, 36 k-points, bands at 10 k-points): 60 s on 16 vCPUs (AMD EPYC).", "Our DFT code, r²SCAN single point with band energies (12 atoms, 128 k-points, bands at 4 k-points): 17 s on 4 vCPUs (AMD EPYC).", "Our DFT code, r²SCAN DFPT Γ-point phonons, permittivity and Born charges with their ground state (12 atoms, 96 k-points, further k-points of its own for the field's response): 32 s on 16 vCPUs (AMD EPYC).", "pydefect, finite-size charge corrections, 63 runs: 1 to 3 s each on 4 vCPUs, summing to 2.4 min.", "Its runs, timed or not, include those on the perfect crystal, and any on an element, but not those behind its hull of competing phases."]}}